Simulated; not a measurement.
{"formula": "Lu2CCl2", "space_group": "R-3m", "property": "relaxed structure and formation energy", "method": {"name": "r²SCAN+rVV10", "program": "dft", "known_error": "On layered crystals in our tests, it missed measured formation enthalpies by 0.08 eV per atom and volumes by 1.9% on average. Its competing phases and elements may have used any of our builds. Put on one zero, their energies agreed within 0.13 meV per atom in nine of ten, but about one magnetic run in fifty ended in another state."}, "notes": ["A learned potential took the relaxation's first steps, and DFT finished it. No distortion of lower symmetry was looked for, except any that an order of spins or orbitals brings, so the crystal may be unstable against one.", "The hull is built from a list of measured and predicted phases of these elements, in the same method. Most of those were relaxed by a learned potential and then loosely by DFT, which in a few left the potential's cell as it was.", "The gap in r²SCAN+rVV10 is typically 20 to 30% too narrow, by our tests."], "structure": {"cell": {"a": 3.577, "c": 27.098}, "sites": [["Lu", "6c", 0, 0, 0.3809], ["C", "3a", 0, 0, 0], ["Cl", "6c", 0, 0, 0.2223]], "relaxed_in": "r²SCAN+rVV10", "before_relaxation": {"source": "a calculated one from the Materials Project", "space_group": "R-3m", "cell": {"a": 3.587, "c": 27.458}, "sites": [["Lu", "6c", 0, 0, 0.3803], ["C", "3a", 0, 0, 0], ["Cl", "6c", 0, 0, 0.2238]]}}, "values": {"formation_energy_eV_per_atom": -1.879, "energy_above_hull_meV_per_atom": 0, "cohesive_energy_eV_per_atom": 5.78, "band_gap_eV": 1.17, "gap_is_direct": false, "least_direct_gap_eV": 1.31, "density_g_per_cm3": 7.18, "volume_Å3_per_atom": 20.02, "magnetic_order": "none", "dimensions_of_bonding": 2, "is_polar": false, "nearest_neighbours_Å": {"Lu–C": 2.44, "Lu–Cl": 2.69}, "neighbours": {"Lu": "3 C at 2.44 Å and 3 Cl at 2.69 Å [LuC₃Cl₃ octahedron, angles 83 to 95°]", "C": "6 Lu at 2.44 Å", "Cl": "3 Lu at 2.69 Å"}, "shortest_distances_of_other_pairs_Å": {"Lu–Lu": 3.3}, "lowest_mixture_of_other_formulas": [{"formula": "Lu6C3Cl5", "space_group": "C2/m", "share_of_atoms": 0.862, "formation_energy_eV_per_atom": -1.748, "structure_is_by_analogy": true}, {"formula": "LuCl3", "space_group": "R-3", "share_of_atoms": 0.123, "formation_energy_eV_per_atom": -2.621, "structure_is_by_analogy": true}, {"formula": "C", "share_of_atoms": 0.015}], "energy_above_that_mixture_meV_per_atom": -51}, "notes_on_the_results": {"notes": ["Through its 3 C and 3 Cl, Lu shares edges with 9 Lu, and corners with 3 Lu (Lu–C–Lu 180°).", "The strongest bonds, judged by their lengths, form layers, and the shortest contact between those is Cl–Cl at 3.65 Å.", "The formation energy is relative to hcp Lu (ferromagnetic in r²SCAN+rVV10, unlike the real metal; the moments lower that metal by about 25 meV per Lu atom), graphite and Cl₂ molecules.", "Another structure of this formula, one built by analogy in space group P-3m1, is level with the crystal, and has nearly the same volume.", "The relaxed crystal is itself among the listed phases, one from the Materials Project, and the Materials Project or the COD lists a sample in its space group.", "No moments survive from a start with parallel spins.", "The band gap is indirect, from Γ to the zone-boundary point k = (0.5, 0, 0.5). The least direct gap lies at the zone-boundary point k = (0.5, 0, 0.5). Here k is in the reciprocal axes of the conventional cell."]}, "run_times": {"relaxation_and_ground_state": ["r²SCAN+rVV10 single point (5 atoms, 100 k-points, spin-polarised): 7 s on 4 vCPUs (AMD EPYC).", "r²SCAN+rVV10 relaxation, 2 runs (5 atoms): 12 s (100 k-points, 7 steps) and 13 s (432 k-points, 3 steps) on 4 vCPUs (AMD EPYC).", "r²SCAN+rVV10 single point with band energies, 3 runs (5 atoms, 100 k-points): from 7 s (bands at 20 k-points) to 10 s (bands at 89 k-points) on 4 vCPUs (AMD EPYC), summing to 25 s.", "Together these used 3.8 vCPU-minutes."]}}